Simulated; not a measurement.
{"formula": "Y3ScO6", "space_group": "Cmc2_1", "property": "point defect", "of": {"defect": "Ni on Sc's site"}, "method": {"name": "r²SCAN supercell at one k-point, searched from several starting structures in PBEsol, relaxed in VASP, given its energies by single points in our DFT code, corrected for its size, and set against HSE06's band edges", "program": "VASP 6.6.1 for the supercells' structures, with our DFT code for their energies, our DFT code for the band edges and the permittivity, and pydefect 0.10.1 for the correction", "known_error": "Twenty-nine levels of Ti to Cu, nearly all in tetrahedral semiconductors, were 0.2 eV from measured ones on average, but both in gaps of over 3.5 eV were 0.8 too high; formation energies were 0.5 eV off for Schottky and Frenkel pairs, nearly all in halides, and a like calculation of neutral oxygen vacancies was 0.8 eV off. All those tests but the oxygen vacancies' had VASP's energies for the supercells, and not our DFT code's. The cells weren't relaxed again in our DFT code, which would usually change the energies only slightly. A capture's relaxation and emission peak are more sensitive to that."}, "notes": ["Charges from +3 to −3 were calculated, in a supercell of 80 atoms whose images lie 10.5 Å apart. There, at one mean-value k-point, away from Γ, VASP relaxed 35 defect structures with PBEsol, and then, with r²SCAN, the best at each charge that the defect held. A relaxation stops, often at its first step in the second functional, once it is predicted to gain under 4 meV more in the first or 8 meV in the second, and that gain is counted. One that runs out of steps may have up to 50 meV left. The size correction (after Kumagai and Oba) uses a static permittivity of 14.4 to 17.9 by axis.", "The remaining notes are on the crystal's structure and ground state.", "The gap in r²SCAN is typically 20 to 30% too narrow, by our tests."], "caution": "Some of these results are doubtful; see the notes after them.", "structure": {"cell": {"a": 8.909, "b": 10.938, "c": 5.533}, "sites": [["Y", "4a", 0, 0.1028, 0], ["Y", "8b", 0.1998, 0.3874, 0.053], ["Sc", "4a", 0, 0.3388, 0.57], ["O", "4a", 0, 0.2775, 0.2254], ["O", "4a", 0, 0.4825, 0.8346], ["O", "8b", 0.1557, 0.2477, 0.7494], ["O", "8b", 0.1608, 0.0147, 0.2743]], "relaxed_in": "r²SCAN", "starting_structure": "a calculated one from the Alexandria database"}, "values": {"host_band_gap_eV": 5.39, "stable_charges": [3, 2, 1, 0, -1, -2, -3], "transition_levels": [{"charges": "+3/+2", "above_valence_band_eV": 0.07, "below_conduction_band_eV": 5.33}, {"charges": "+2/+1", "above_valence_band_eV": 0.47, "below_conduction_band_eV": 4.92}, {"charges": "+1/0", "above_valence_band_eV": 0.98, "below_conduction_band_eV": 4.41}, {"charges": "0/-1", "above_valence_band_eV": 2.18, "below_conduction_band_eV": 3.21}, {"charges": "-1/-2", "above_valence_band_eV": 3.4, "below_conduction_band_eV": 2.0}, {"charges": "-2/-3", "above_valence_band_eV": 4.78, "below_conduction_band_eV": 0.61}], "formation_energy_with_fermi_level_at_valence_band_top_eV": {"+3": -0.92, "+2": -0.86, "+1": -0.39, "0": 0.6, "-1": 2.78, "-2": 6.18, "-3": 10.96}, "formation_energy_with_fermi_level_in_mid_gap_eV": 0.08, "growth_for_these_energies": {"favours_the_defect": "most", "chemical_potentials_from_elements_at_0_K_eV": {"Ni": -1.13, "Sc": -7.84}, "in_equilibrium_with": ["the phases into which the crystal would decompose, in its place", "solid Sc₂O₃ from the Materials Project", "solid Y₂O₃ from the Materials Project", "solid YNiO₃ from the Materials Project"]}, "unpaired_electrons": {"+3": null, "+2": 1, "+1": 0, "0": null, "-1": 0, "-2": 1, "-3": 0}, "capture_of_a_carrier": {"charge_before": -2, "captures": "hole", "zero_phonon_line_eV": 3.4, "relaxation_energy_eV": 1.15, "mean_phonon_energy_meV": 60, "huang_rhys_factor": 19.1, "classical_barrier_to_nonradiative_capture_eV": 1.11, "emission_peak_if_radiative_eV": 2.25, "emission_width_at_300_K_eV": 0.68}}, "ground_state": {"method": "r²SCAN", "program": "our DFT code", "energy_above_hull_meV_per_atom": 66, "magnetic_order": "none"}, "notes_on_the_results": {"notes": ["Aligned by the mean electrostatic potential, HSE06's valence-band top lies 0.73 eV below r²SCAN's, and its conduction-band bottom 0.36 eV above r²SCAN's, whose gap is 4.30 eV with the supercell's settings. Unless it is said below, a deep level stays put while those edges move, so its depth changes by that edge's shift.", "The formation energies and levels are from single points in our DFT code with r²SCAN, at the same k-point, on the structures that VASP relaxed: the perfect cell's and the defect's at charges of +3, +2, +1, 0, −1, −2 and −3, and also as the trapped hole distorts it. The elements' energies are our DFT code's too, as the chemical potentials are. The structures, the spins, the orbitals that decide which states count and the relaxation that follows a capture are VASP's. So are r²SCAN's own gap and band edges above, and the energy by which the perfect crystal traps a carrier, which therefore compares only roughly with the energies here.", "At a charge of −1, it has 4 O at 1.88 to 1.95 Å, where Sc had 5 O at 1.98 to 2.35 Å (of which 1 O is now 3.56 Å away), and lies 0.5 Å off the site, and one O atom has moved 1.1 Å away from the defect's site. At a charge of −2, with one unpaired electron and 84% of the atoms' spin on one Ni, it has 4 O at 2.01 to 2.14 Å, where Sc had 5 O at 1.98 to 2.35 Å (of which 1 O is now 3.51 Å away), and lies 0.4 Å off the site, and one O atom has moved 1.1 Å away from the defect's site. At a charge of 0, with three unpaired electrons and 66% of the atoms' spin on one Ni, it has 4 O at 1.85 to 1.99 Å, where Sc had 5 O at 1.98 to 2.35 Å (of which 1 O is now 2.75 Å away). At a charge of +1, it has 5 O at 1.85 to 1.96 Å, where Sc had 5 O at 1.98 to 2.35 Å. At a charge of −3, it has 2 O at 1.81 to 1.85 Å, where Sc had 5 O at 1.98 to 2.35 Å (of which 3 O are now 3.15 to 3.30 Å away), and lies 1.0 Å off the site, and one O atom has moved 1.1 Å away from the defect's site.", "These energies put the crystal 61 meV per atom above its competing phases of other formulas, so it is taken as level with them, which narrows the chemical potentials' range or fixes them.", "At a charge of −2 the defect can capture a hole from the valence-band top, which frees 3.40 eV. The atoms then move, by 1.9 amu^½ Å in mass-weighted distance, and give 1.15 eV to phonons, so the emission peaks at 2.25 eV. Of that relaxation, 0.33 eV is the correction for the cell's size, mostly for the ions' polarisation beyond it. The motion and its forces are only those within the cell. By the forces that set off that motion, the phonons' mean energy is 60 meV, and so the Huang–Rhys factor is 19. That makes the band 0.62 eV wide at half its height in the cold, and 0.68 eV at 300 K. The two states' parabolas cross 1.1 eV up, which is the classical barrier to capture without light. Any error in HSE06's gap passes into these energies. Stiff modes rule the phonons' mean energy, so the Huang–Rhys factor is a lower bound. This isn't the light of a transition within Ni's own d or f shells, which wasn't calculated. The hole is taken from its band's edge, though by this method it first traps itself in this crystal, by 0.55 eV, which would lower the zero-phonon line by as much. In our tests in GaN, this method's emission peaks were 0.15 to 0.9 eV too low.", "Where Ni has a partly filled d or f shell, its levels are less sure, since r²SCAN misplaces such a shell. The spin isn't settled, since with one unpaired electron the charge of 0 lies only about 0.08 eV higher than with three. At a charge of +3 a state with two unpaired electrons lay lowest in PBEsol, but had some of its charge in a band. So the one that was kept, with no unpaired electrons, may be an excited state, and that charge more stable than it seems. That near the valence-band top, and at so high a charge, (+3/+2) may not lie in the gap at all, given the error of the correction for the cell's size.", "O₂ is taken as no richer than at 1000 K and 1 bar, and all else is at 0 K. With the Fermi level less than 0.43 eV above the valence-band top, or less than 2.61 eV below the conduction-band bottom, its energy is below zero, so it would form until it had pushed the Fermi level back. No growth is in equilibrium with so unstable a crystal. Its own atoms' chemical potentials are on average 0.06 eV higher than those that are used, and one element's may be many times that, which would shift the formation energies, but not the levels.", "The level (+3/+2) lies inside r²SCAN's own valence band, and would leave the gap if it moved with that edge to HSE06's. The level (+2/+1) lies inside r²SCAN's own valence band, and would leave the gap if it moved with that edge to HSE06's. By this method, the last hole at a charge of +3 and +2 is bound hardly more deeply, if at all, than one that traps itself in the perfect crystal, which gains 0.55 eV with its self-interaction avoided. So it may belong or pass to the host, and those charges may not be stable. Its structure at a charge of +3 and +2 isn't described here, and may differ by bonds that are broken or made. Only the nearest neighbours are listed, so longer bonds may be left out. HSE06 often makes so wide a gap too narrow, by a few tenths of an eV or, in the widest, by over 2 eV, so levels may lie further from one edge or both than is given, and one just inside the true gap may be missed. The edges' error also passes into the formation energies of charged states, and of those with a shallow or localised carrier.", "The remaining notes are on the crystal's structure and ground state.", "The crystal lies 66 meV per atom above another structure of this formula, one built by analogy with a form of Ho₃ScO₆, in space group R-3."]}, "run_times": {"this_property": ["Our DFT code, r²SCAN single point (20 atoms, 36 k-points): 12 s on 4 vCPUs (AMD EPYC).", "Our DFT code, HSE06 single point with band energies (20 atoms, 36 k-points, bands at 3 k-points): 87 s on 16 vCPUs (AMD EPYC).", "Our DFT code, r²SCAN single point with band energies (20 atoms, 64 k-points, bands at 4 k-points): 14 s on 4 vCPUs (AMD EPYC).", "Our DFT code, r²SCAN DFPT Γ-point phonons, permittivity and Born charges with their ground state (20 atoms, 36 k-points, further k-points of its own for the field's response): 52 s on 16 vCPUs (AMD EPYC).", "pydefect, finite-size charge corrections, 50 runs: 2 to 5 s each on 4 vCPUs, summing to 2.0 min.", "Our DFT code, r²SCAN single point, 9 runs (80 atoms, 1 k-point): from 34 s (charged cell) to 2.2 min on 4 vCPUs (Intel Xeon), summing to 10 min.", "Our DFT code, r²SCAN single point with band energies (20 atoms, 64 k-points, bands at 14 k-points): 57 s on 4 vCPUs (Intel Xeon).", "Its runs, timed or not, include those on the perfect crystal, and any on an element, but not those behind its hull of competing phases."]}}